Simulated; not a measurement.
{"formula": "C13H28N2O13", "space_group": "P1", "property": "orbital make-up of the electronic states", "method": {"name": "r²SCAN+rVV10, with Löwdin's projections of the states", "program": "our DFT code", "known_error": "In our tests on 61 crystals, our DFT code and VASP agreed within 0.05 eV on a centre and 1 point on a share nine times in ten, but another choice of orbitals often changes a share by 10 to 60% of itself, and typically moves a centre by 0.1 eV, or by 0.3 for an early metal's d and 0.7 for a metal's p."}, "notes": ["Our DFT code projects the states on free atoms' orbitals, made orthogonal by Löwdin's method, and our own script averages over energy, so counts and shares are approximate.", "A shell's centre is the mean energy of the middle 80% of its filled states, over all its element's atoms, and its marks are the means around their 10% and 90% points. Its count includes its share of the bonds, so a formally empty shell has one too.", "What a shell has below the lowest energy that is counted, as in the 2s bands of N, O and F, is left out, so its count can be short.", "Energies are from the valence-band top, and states are counted down to −12 eV. A shell may have gaps between its marks, so its centre is a mean and needn't be a level. Weight in a distant band can pull a mark far out, and the centre too.", "The shares of the highest filled and the lowest empty state are means over any states that are degenerate with them. Those within 0.3 eV can differ, since a flatter band nearby can outweigh that state.", "The rest of the states lies in shells that aren't named, such as most elements' outer s, or in no orbital, as between the atoms.", "The remaining notes are on the crystal's structure and ground state.", "In a crystal of molecules, the gap in r²SCAN+rVV10 was typically 35 to 45% narrower than by G₀W₀ in our tests."], "structure": {"cell": {"a": 4.646, "b": 7.429, "c": 12.923, "alpha": 87.67, "beta": 86.57, "gamma": 77.29}, "sites": [["C", "1a", 0, 0, 0], ["C", "1a", 0.0086, 0.8509, 0.3968], ["C", "1a", 0.0381, 0.6022, 0.5373], ["C", "1a", 0.1437, 0.7053, 0.2337], ["C", "1a", 0.1647, 0.8408, 0.0645], ["C", "1a", 0.182, 0.5116, 0.1917], ["C", "1a", 0.1971, 0.6559, 0.0134], ["C", "1a", 0.3518, 0.5046, 0.0866], ["C", "1a", 0.5409, 0.2239, 0.7267], ["C", "1a", 0.7207, 0.0969, 0.5582], ["C", "1a", 0.8332, 0.1774, 0.4568], ["C", "1a", 0.8533, 0.0481, 0.3672], ["C", "1a", 0.8791, 0.7914, 0.5004], ["H", "1a", -0.0261, 0.068, 0.2189], ["H", "1a", 0.0578, 0.1965, 0.4683], ["H", "1a", 0.0386, 0.5049, 0.4763], ["H", "1a", 0.0703, 0.6879, 0.771], ["H", "1a", 0.1292, 0.0149, 0.9275], ["H", "1a", 0.2202, 0.2838, 0.2752], ["H", "1a", 0.2113, 0.2814, 0.0472], ["H", "1a", 0.2461, 0.8438, 0.4021], ["H", "1a", 0.3391, 0.9214, 0.724], ["H", "1a", 0.3349, 0.6553, 0.9412], ["H", "1a", 0.3619, 0.7341, 0.2473], ["H", "1a", 0.3716, 0.7365, 0.6639], ["H", "1a", 0.3854, 0.8625, 0.0797], ["H", "1a", 0.4666, 0.5054, 0.5244], ["H", "1a", 0.4758, 0.3237, 0.8727], ["H", "1a", 0.4891, 0.0878, 0.5529], ["H", "1a", 0.5722, 0.5278, 0.0976], ["H", "1a", 0.5702, 0.3606, 0.3659], ["H", "1a", 0.6283, 0.0449, 0.346], ["H", "1a", 0.6465, 0.7878, 0.4918], ["H", "1a", 0.7284, 0.6938, 0.7689], ["H", "1a", 0.7386, 0.2256, 0.054], ["H", "1a", 0.7887, 0.3673, 0.8043], ["H", "1a", 0.7888, 0.9717, 0.9804], ["H", "1a", 0.9045, 0.6215, 0.9179], ["H", "1a", 0.9467, 0.2221, 0.6577], ["H", "1a", 0.9199, 0.5611, 0.6069], ["H", "1a", 0.9611, 0.4859, 0.1835], ["O", "1a", -0.0036, 0.8381, 0.161], ["O", "1a", 0.0027, 0.125, 0.2834], ["O", "1a", 0.3086, 0.1654, 0.7263], ["O", "1a", 0.3316, 0.6062, 0.5607], ["O", "1a", 0.3367, 0.3784, 0.2622], ["O", "1a", 0.3784, 0.7867, 0.7328], ["O", "1a", 0.3952, 0.3295, 0.0404], ["O", "1a", 0.6482, 0.3516, 0.4354], ["O", "1a", 0.8991, 0.9182, 0.5779], ["O", "1a", 0.9172, 0.6203, 0.7932], ["O", "1a", 0.9179, 0.6225, 0.9943], ["O", "1a", 0.9497, 0.1643, 0.0578], ["O", "1a", 0.967, 0.7197, 0.3245], ["N", "1a", 0.614, 0.3057, 0.8088], ["N", "1a", 0.7385, 0.2105, 0.6425]], "relaxed_in": "r²SCAN+rVV10", "starting_structure": "a measured one from the Crystallography Open Database"}, "values": {"filled_shells": {"C 2p": {"electrons_per_atom": 2.5, "centre_eV": -5.51, "lower_mark_eV": -9.1, "upper_mark_eV": -1.6}, "H 1s": {"electrons_per_atom": 0.6, "centre_eV": -5.72, "lower_mark_eV": -9.6, "upper_mark_eV": -1.6}, "O 2p": {"electrons_per_atom": 4.7, "centre_eV": -3.61, "lower_mark_eV": -8.1, "upper_mark_eV": -0.7}, "N 2p": {"electrons_per_atom": 4.0, "centre_eV": -4.82, "lower_mark_eV": -9.4, "upper_mark_eV": -0.5}}, "shares_within_0.3_eV_of_the_valence_band_top_percent": {"O 2p": 68, "C 2p": 22, "H 1s": 5, "N 2p": 2, "the rest": 3}, "shares_within_0.3_eV_of_the_conduction_band_bottom_percent": {"C 2p": 36, "H 1s": 23, "O 2p": 9, "N 2p": 8, "the rest": 24}, "shares_of_the_highest_filled_state_percent": {"O 2p": 70, "C 2p": 22, "H 1s": 5, "the rest": 3}, "shares_of_the_lowest_empty_state_percent": {"C 2p": 38, "H 1s": 24, "O 2p": 7, "N 2p": 5, "the rest": 25}}, "ground_state": {"method": "r²SCAN+rVV10", "program": "our DFT code", "energy_above_hull_meV_per_atom": 182, "magnetic_order": "none"}, "run_times": {"this_property": ["Our DFT code, r²SCAN+rVV10 single point with density of states (56 atoms, 72 k-points, 480-point k-mesh for the density of states): 4.8 min on 16 vCPUs (Intel Xeon)."]}}